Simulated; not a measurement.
{"material": "amorphous SiO₂/largely crystalline HfO₂ with an oxide layer of 50% Be and 50% Ho, at 10.9×10¹⁴ cations/cm²", "family": "thinner and thicker dipole layers between amorphous silica and largely crystalline hafnia", "design": {"dopant": "Ho", "codopant": "Be", "share": 50, "cations": 12}, "added_cations_1e14_per_cm2": {"Be": 5.44, "Ho": 5.44}, "method": "Learned potentials made this structure. NEP89 quenched the two films, and PET-MAD relaxed them, and then, with every mass set to 25 u, melted the middle of the stack at 5000 K, held it at 3200 K for 4.5 ps, cooled it to 1400 K in 9 ps and then to 100 K, and relaxed it. r²SCAN in our DFT code at 500 eV (PAW, Γ point, dipole correction) then relaxed it for up to 12 steps, towards 0.12 eV/Å. Atoms tagged 0 stayed where the potentials put them, and those tagged 2 moved as one body. The undoped stacks' and crystalline oxides' values were calculated beforehand in our DFT code, with the same PAW files. A threshold shift is the vacuum step of a blank, which is the same stack with a layer of HfO₂, less this stack's. The learned potential is poor for open 4f shells, so it melted Y in place of Ho, and only the DFT relaxation tells the two apart. There Ho is trivalent, with its 4f electrons held in the core, so their levels are left out of the gap. The blank's layer has as many cations as this one. What HSE06 adds to the blank is taken from a blank with eight. No cell was tested for whether bonds still join the silica to the hafnia.", "check_against_measurements": "At this dose the method failed its check. With La, Al and Y, mean shifts from the blank were 0.37 V off, where predicting no shift gives 0.29, though the three came out in the measured order. From the stack with no layer, which wasn't the check's zero, they were 0.20 V off. The measured values were interpolated or scaled from other doses, and the other elements and quantities are unchecked at this one. No measured shift was compared for Be. No measured shift was compared for Ho.", "limits": "There is no silicon channel, gate metal or fixed charge, and the layer was put at the interface by hand. The potentials have no explicit long-range electrostatics. PET-MAD's energies favour large dipoles more than r²SCAN's do, so it probably exaggerates differences between layers. The slab's free faces can set its gap. The melt's height is fixed by an assumed volume for each oxide, which the added thickness mostly repeats.", "note": "This is one small glass. Its step scatters from glass to glass by 0.6 to 1.2 V, depending on the layer, so only the mean of many is a prediction. A state's shares are as our DFT code divides it among the atoms, and another division would give other shares.", "caution": "Some of these results are doubtful; see the notes after them.", "zero_of_the_shifts": "The blank only adds HfO₂ to HfO₂, which should shift nothing, yet its vacuum step lies 0.41 ± 0.05 V from that of the stack with no layer, for an unknown cause. So the zero of these shifts is unsure by about that much, and those from the blank were mostly more negative than the measured ones. This layer's mean shift is negative from the blank and positive from the stack with no layer, so the calculation doesn't show which way it moves a threshold.", "threshold_shift_of_all_cells_V": {"mean": -0.375, "standard_error": 0.075, "cells": 128, "mean_from_the_stack_with_no_layer": 0.035}, "r2SCAN": {"vacuum_step_hafnia_less_silica_eV": -0.782, "slab_gap_eV": 4.505, "highest_filled_state_shares": {"Si": 0.0, "O": 0.95, "Hf": 0.05, "Be": 0.0, "Ho": 0.0}, "lowest_empty_state_shares": {"Si": 0.0, "O": 0.39, "Hf": 0.6, "Be": 0.0, "Ho": 0.0}, "threshold_shift_V": -0.832, "largest_force_left_eV_per_angstrom": 0.744, "dopants": {"Be": {"effective_coordination_number": 3.34, "oxygen_bond_angstrom": 1.584, "share_of_its_oxygens_on_Si": 0.56, "share_of_its_oxygens_on_Hf": 0.44}, "Ho": {"effective_coordination_number": 5.36, "oxygen_bond_angstrom": 2.238, "share_of_its_oxygens_on_Si": 0.46, "share_of_its_oxygens_on_Hf": 0.62}}, "Si_O_Si_bridges": 40, "oxygens_on_one_Si": 17, "O_O_bonds": 0}, "structure_from_the_learned_potentials": {"cell_angstrom": [10.5, 10.5, 29.0], "elements": "Si O Si O O Si Si O Si O O O O Si O Si O O O O Si O Si O O Si Si Si O O O O Si O O Si O O O Si O O O Si O Si O O O O O O O Si Si O O O O O O O Si Si Si O Si O O Si O O Hf Hf Hf Hf Hf O O O Hf Hf O Hf Hf O O O O O O Hf O O O O O O Hf Hf O Hf O O O O O O Hf O O O Hf O Hf O Hf Hf O O O O O Hf O Hf O O O O O Hf Hf O Hf Hf O O O O O O O O Be O Be O O O Be O Ho Be O O O Ho O O Ho Be Be Ho O O O Ho O Ho O", "tags": "111100101001000000000101111000010101001010100010101100110001111111110011222122222111221121121212111112121112121222121121221212121221122121112122111111111111111111111111111", "positions_angstrom": [[6.873, 4.74, 8.859], [7.231, 0.779, 15.033], [0.292, 9.277, 11.349], [1.24, 8.481, 12.398], [0.617, 8.298, 5.569], [5.634, 7.336, 8.249], [4.507, 3.297, 10.387], [6.863, 6.361, 8.699], [2.699, 7.93, 12.782], [8.092, 10.269, 7.645], [0.619, 5.64, 5.704], [5.074, 7.932, 9.628], [3.835, 1.949, 5.078], [0.667, 4.243, 6.534], [4.625, 6.351, 7.423], [8.202, 0.136, 6.05], [4.425, 3.103, 7.32], [7.179, 9.641, 5.238], [0.771, 4.534, 8.133], [8.822, 2.155, 8.279], [4.677, 1.736, 8.158], [5.417, 4.27, 9.478], [8.435, 2.931, 6.912], [2.883, 9.357, 9.296], [5.319, 2.42, 11.465], [2.221, 5.192, 11.608], [1.609, 1.176, 14.893], [1.352, 7.004, 6.164], [7.817, 1.752, 5.928], [5.42, 7.312, 5.077], [9.778, 3.491, 6.212], [0.37, 8.404, 9.92], [3.579, 0.453, 5.721], [0.734, 10.335, 14.599], [2.006, 3.444, 6.102], [4.144, 9.091, 10.286], [9.753, 10.49, 5.57], [1.272, 7.04, 7.798], [3.43, 4.061, 11.406], [5.799, 8.831, 5.643], [5.229, 10.25, 10.611], [2.869, 7.014, 5.616], [3.026, 8.393, 14.284], [7.788, 0.97, 8.693], [6.238, 1.427, 8.482], [0.658, 9.84, 6.066], [7.897, 4.508, 10.076], [2.009, 0.063, 5.512], [9.94, 6.011, 9.814], [0.725, 9.852, 7.675], [7.959, 0.387, 10.158], [9.428, 9.434, 12.164], [3.978, 0.544, 7.299], [3.627, 3.347, 5.924], [8.669, 5.756, 10.795], [0.929, 0.081, 10.513], [5.976, 8.555, 7.236], [4.214, 4.76, 5.325], [7.401, 4.099, 7.435], [2.804, 6.313, 12.615], [7.838, 7.08, 11.112], [3.815, 2.133, 9.488], [10.088, 4.508, 13.292], [0.817, 5.937, 8.975], [6.118, 10.369, 14.261], [2.322, 1.907, 13.701], [1.26, 9.598, 9.19], [8.962, 5.178, 12.308], [4.566, 9.791, 5.16], [4.319, 6.324, 5.82], [0.978, 4.524, 12.402], [1.965, 5.802, 10.133], [6.912, 4.449, 22.391], [9.499, 2.696, 23.49], [4.249, 9.698, 23.482], [2.66, 4.249, 18.75], [9.501, 9.696, 23.487], [8.352, 0.949, 23.915], [5.502, 6.197, 21.907], [2.781, 6.198, 22.102], [1.665, 4.449, 22.394], [5.774, 6.366, 19.732], [1.543, 4.444, 20.351], [10.13, 2.54, 19.864], [9.498, 6.195, 23.489], [5.543, 4.452, 23.866], [6.817, 7.979, 20.36], [2.696, 3.153, 17.003], [0.292, 7.951, 23.856], [4.324, 0.027, 18.5], [4.757, 2.09, 15.459], [1.665, 7.949, 22.386], [5.438, 7.018, 14.606], [8.351, 4.449, 23.918], [4.406, 8.008, 19.691], [0.292, 4.444, 23.864], [9.572, 6.257, 17.162], [9.564, 0.583, 19.258], [2.871, 7.566, 18.54], [4.064, 1.584, 17.314], [6.555, 4.518, 20.209], [6.914, 7.944, 22.388], [4.055, 5.694, 18.773], [2.778, 2.701, 22.106], [1.524, 9.136, 17.989], [6.204, 3.752, 13.85], [0.322, 7.816, 15.386], [0.254, 2.691, 21.908], [6.092, 2.661, 19.661], [8.033, 6.195, 22.096], [6.612, 0.854, 20.276], [5.499, 2.707, 21.906], [6.915, 0.949, 22.388], [2.778, 9.7, 22.094], [0.467, 9.73, 19.698], [5.541, 0.95, 23.855], [6.656, 2.79, 15.545], [5.676, 9.617, 19.672], [8.352, 7.942, 23.915], [1.306, 0.994, 20.268], [8.028, 2.7, 22.101], [3.102, 7.952, 23.913], [9.213, 9.646, 16.715], [4.249, 2.7, 23.492], [9.631, 8.011, 19.271], [1.663, 0.948, 22.388], [7.823, 7.698, 15.469], [3.102, 0.947, 23.914], [1.575, 7.898, 20.258], [0.251, 9.7, 21.902], [5.542, 7.949, 23.859], [1.791, 9.015, 15.95], [8.361, 7.964, 17.595], [3.101, 4.452, 23.923], [4.25, 6.199, 23.492], [0.132, 6.251, 19.758], [5.501, 9.694, 21.899], [5.373, 9.375, 15.313], [0.562, 3.14, 18.247], [9.489, 4.677, 19.792], [0.258, 6.194, 21.909], [0.592, 2.183, 15.719], [0.292, 0.944, 23.862], [8.025, 9.696, 22.106], [4.312, 8.0, 15.217], [2.584, 0.526, 16.085], [5.326, 0.895, 11.609], [6.975, 9.413, 18.147], [3.741, 8.572, 11.747], [9.956, 5.44, 14.615], [6.419, 8.175, 14.925], [1.555, 6.019, 18.293], [7.414, 9.144, 11.234], [10.204, 6.444, 15.753], [6.115, 2.102, 17.595], [6.932, 4.664, 16.166], [8.622, 2.641, 16.304], [4.253, 2.752, 13.437], [4.133, 2.83, 19.1], [5.246, 0.662, 13.15], [8.347, 4.566, 17.835], [1.222, 2.782, 16.961], [9.693, 2.656, 15.217], [9.237, 9.278, 14.551], [8.164, 2.652, 19.064], [7.083, 6.444, 18.237], [9.623, 3.05, 13.76], [7.116, 5.699, 14.329], [7.031, 9.234, 13.463], [8.102, 0.789, 17.647], [3.412, 7.899, 16.618]]}, "structure_after_r2SCAN": {"cell_angstrom": [10.5, 10.5, 29.0], "elements": "Si O Si O O Si Si O Si O O O O Si O Si O O O O Si O Si O O Si Si Si O O O O Si O O Si O O O Si O O O Si O Si O O O O O O O Si Si O O O O O O O Si Si Si O Si O O Si O O Hf Hf Hf Hf Hf O O O Hf Hf O Hf Hf O O O O O O Hf O O O O O O Hf Hf O Hf O O O O O O Hf O O O Hf O Hf O Hf Hf O O O O O Hf O Hf O O O O O Hf Hf O Hf Hf O O O O O O O O Be O Be O O O Be O Ho Be O O O Ho O O Ho Be Be Ho O O O Ho O Ho O", "tags": "111100101001000000000101111000010101001010100010101100110001111111110011222122222111221121121212111112121112121222121121221212121221122121112122111111111111111111111111111", "positions_angstrom": [[6.935, 4.762, 8.856], [8.328, 0.571, 14.903], [0.594, 9.327, 11.339], [1.469, 8.583, 12.504], [0.617, 8.298, 5.569], [5.634, 7.336, 8.249], [4.678, 3.281, 10.364], [6.863, 6.361, 8.699], [2.986, 8.028, 12.742], [8.092, 10.269, 7.645], [0.619, 5.64, 5.704], [5.052, 7.877, 9.617], [3.835, 1.949, 5.078], [0.667, 4.243, 6.534], [4.625, 6.351, 7.423], [8.202, 0.136, 6.05], [4.425, 3.103, 7.32], [7.179, 9.641, 5.238], [0.771, 4.534, 8.133], [8.822, 2.155, 8.279], [4.677, 1.736, 8.158], [5.49, 4.28, 9.405], [8.435, 2.931, 6.912], [3.042, 9.435, 9.141], [5.731, 2.433, 11.254], [2.527, 5.204, 11.561], [2.458, 1.108, 14.733], [1.352, 7.004, 6.164], [7.817, 1.752, 5.928], [5.42, 7.312, 5.077], [9.778, 3.491, 6.212], [0.674, 8.382, 9.967], [3.579, 0.453, 5.721], [1.382, 10.394, 14.604], [2.006, 3.444, 6.102], [4.297, 9.208, 10.171], [9.753, 10.49, 5.57], [1.272, 7.04, 7.798], [3.753, 4.101, 11.442], [5.799, 8.831, 5.643], [5.43, 10.29, 10.414], [2.869, 7.014, 5.616], [3.596, 8.43, 14.181], [7.788, 0.97, 8.693], [6.238, 1.427, 8.482], [0.658, 9.84, 6.066], [7.995, 4.546, 10.046], [2.009, 0.063, 5.512], [10.079, 6.052, 9.841], [0.725, 9.852, 7.675], [7.835, 0.51, 10.24], [9.717, 9.546, 12.102], [3.978, 0.544, 7.299], [3.627, 3.347, 5.924], [8.81, 5.743, 10.789], [1.126, 0.123, 10.436], [5.976, 8.555, 7.236], [4.214, 4.76, 5.325], [7.401, 4.099, 7.435], [3.057, 6.426, 12.478], [8.013, 7.074, 11.18], [3.878, 2.142, 9.521], [10.41, 4.521, 13.198], [0.935, 5.918, 8.987], [6.914, 10.436, 14.246], [3.316, 1.52, 13.462], [1.425, 9.613, 9.137], [9.214, 5.071, 12.234], [4.566, 9.791, 5.16], [4.319, 6.324, 5.82], [1.3, 4.514, 12.357], [2.149, 5.715, 10.066], [7.971, 4.352, 22.251], [10.558, 2.599, 23.349], [5.308, 9.601, 23.342], [3.671, 4.125, 18.538], [10.56, 9.598, 23.347], [9.411, 0.852, 23.775], [6.562, 6.1, 21.766], [3.84, 6.101, 21.962], [2.724, 4.352, 22.253], [6.684, 6.294, 19.627], [2.607, 4.282, 20.197], [11.227, 2.519, 19.702], [10.557, 6.097, 23.349], [6.602, 4.354, 23.726], [7.784, 7.894, 20.218], [3.867, 3.118, 16.673], [1.352, 7.854, 23.715], [5.313, 0.011, 18.387], [5.983, 1.486, 15.14], [2.724, 7.852, 22.246], [6.122, 7.042, 14.628], [9.41, 4.352, 23.777], [5.366, 7.954, 19.509], [1.351, 4.347, 23.723], [10.406, 6.154, 17.05], [10.594, 0.554, 19.195], [3.814, 7.473, 18.377], [5.093, 1.432, 17.087], [7.555, 4.436, 20.013], [7.973, 7.847, 22.247], [5.006, 5.636, 18.617], [3.837, 2.604, 21.965], [2.424, 9.068, 17.933], [6.926, 3.718, 13.85], [1.031, 7.746, 15.243], [1.313, 2.594, 21.767], [7.068, 2.568, 19.516], [9.092, 6.098, 21.955], [7.628, 0.772, 20.12], [6.558, 2.61, 21.766], [7.974, 0.852, 22.247], [3.837, 9.602, 21.954], [1.452, 9.675, 19.623], [6.6, 0.853, 23.714], [7.773, 2.656, 15.367], [6.639, 9.542, 19.566], [9.411, 7.844, 23.775], [2.396, 0.864, 20.149], [9.087, 2.603, 21.961], [4.161, 7.855, 23.772], [10.224, 9.558, 16.711], [5.308, 2.603, 23.352], [10.596, 7.897, 19.208], [2.722, 0.851, 22.248], [8.543, 7.718, 15.532], [4.161, 0.85, 23.773], [2.582, 7.783, 20.129], [1.31, 9.603, 21.762], [6.602, 7.852, 23.718], [2.416, 8.985, 15.914], [9.267, 7.902, 17.55], [4.16, 4.355, 23.782], [5.309, 6.102, 23.351], [1.149, 6.193, 19.633], [6.56, 9.597, 21.759], [6.042, 9.461, 15.239], [1.802, 2.93, 18.068], [10.573, 4.554, 19.608], [1.317, 6.097, 21.768], [1.638, 2.427, 15.36], [1.351, 0.847, 23.721], [9.084, 9.599, 21.965], [4.973, 8.048, 15.082], [3.359, 0.516, 16.01], [6.236, 0.931, 11.174], [7.932, 9.386, 18.046], [3.84, 8.795, 11.637], [10.278, 5.572, 14.423], [7.126, 8.21, 14.906], [2.501, 5.924, 18.144], [7.698, 9.146, 11.428], [10.827, 6.423, 15.589], [7.114, 2.074, 17.381], [7.864, 4.51, 16.082], [9.649, 2.505, 16.308], [5.194, 2.498, 13.355], [5.132, 2.74, 18.911], [6.484, 0.595, 12.761], [9.163, 4.534, 17.83], [2.367, 2.765, 16.68], [10.608, 2.647, 15.152], [9.877, 9.277, 14.523], [9.174, 2.584, 18.972], [7.969, 6.369, 18.129], [9.999, 3.088, 13.812], [7.763, 5.707, 14.348], [7.682, 9.029, 13.59], [9.107, 0.726, 17.644], [4.137, 7.896, 16.46]]}, "notes_on_the_results": {"known_limit": "Where our DFT code holds a lanthanide's 4f shell in the core, it uses pslibrary's PAW files with an added f projector. That projector was set by agreement with VASP, so a repeat in VASP isn't wholly independent. "}, "run_times": ["melt and quench of 2 cells with the learned potential PET-MAD, 64 runs (171 atoms): 2,297 to 5,352 s each on 4 vCPUs (AMD EPYC, Intel Xeon).", "r²SCAN relaxation in our DFT code, 128 runs (171 atoms): 134 to 730 s each on 16 vCPUs (AMD EPYC, Intel Xeon).", "HSE06 single point in our DFT code, 4 runs (171 atoms): 404 to 484 s each on 16 vCPUs (AMD EPYC)."]}